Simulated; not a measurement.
{"formula": "MgCoCu", "space_group": "Imma", "property": "magnetocrystalline anisotropy and orbital moments", "method": {"name": "r²SCAN with spin–orbit coupling, in the projected form, by second variation, summed by tetrahedra, without the spins' canting", "program": "dft", "known_error": "On 20 ferromagnetic metals in our tests, given their measured structures and orders, it had the measured easy direction for 16 and the anisotropy constant within a factor of two for 10, but another order can reverse its sign. r²SCAN has no unique form for spins that can tilt. On 60 random magnets with small cells, in the DFT code but with smearing, older PAW data and coarser k-meshes, the spin–orbit part in its multicollinear form, which we trust less, differed from the projected form's by a median of 21%, and had the other sign for 6."}, "notes": ["The anisotropy is for 0 K, and includes the dipolar energy. We haven't tested the orbital moments against measurements.", "The remaining notes are on the crystal's structure and ground state.", "r²SCAN puts the magnetic metals Cr, Fe and Co too low in energy beside many of their compounds, so one that has been made can seem unstable, most of all where that element is among its competing phases.", "r²SCAN can give a metal moments that are too large, or that the real one lacks, and can choose the wrong order."], "values": {"anisotropy_constant_MJ_per_m3": 0.3, "anisotropy_energy_meV_per_magnetic_atom": 0.077, "easy_axis": "b", "hard_axis": "a", "direction_is_clear_of_the_k_point_error": true, "orbital_moments_μB": {"spins along b": {"Co": 0.085}, "spins along c": {"Co": 0.078}}}, "structure": {"cell": {"a": 4.775, "b": 5.009, "c": 6.898}, "sites": [["Mg", "4e", 0, 0.25, 0.6202], ["Co", "4c", 0.25, 0.25, 0.25], ["Cu", "4a", 0, 0, 0]], "relaxed_in": "r²SCAN", "starting_structure": "a calculated one from the Alexandria database"}, "ground_state": {"method": "r²SCAN", "program": "dft", "energy_above_hull_meV_per_atom": 101, "magnetic_order": "antiferromagnetic"}, "notes_on_the_results": {"notes": ["In the calculated order, spins are parallel out to 2.39 Å, and opposed in all of the Co–Co pairs at 4.26 Å and in none at 4.78 Å. The real crystal's pattern can be another.", "Spin–orbit coupling is added to the collinear state by second variation. In r²SCAN the spin moments within atomic spheres are Mg ±0.03, Co ±1.68 μB.", "The easiest direction is b. Spins along c cost 0.077 meV per magnetic atom more, and along a, the hardest, 0.138. The barrier between the first two is K = 0.298 MJ/m³, to within about 0.027 from the k-points and how they are summed.", "In meV per magnetic atom, the energy along c less that along b is made of +0.056 from spin–orbit coupling in second variation with smearing, +0.014 from removing the smearing and +0.007 from the dipolar fields between the atoms (without a sample's shape). Half the change in each element's spin–orbit energy is Mg −0.004, Co +0.048, Cu +0.011. That splits what two elements cause together equally between them, and would add up to the first part if second order were exact.", "Orbital moments are means over a site's atoms, projected on orthogonalised (Löwdin) atomic orbitals, in second variation, and positive where parallel to the atom's spin.", "The dipolar part is summed over the spin density of the run without spin–orbit coupling. It leaves out each atom's field on itself, taking an atom to be all the points that lie nearest to it.", "In its projected form, r²SCAN sees the spin density only along the direction that is being tested, so a tilt of the spins away from that direction has no exchange field. Symmetry lets the spins cant when they lie along some of these directions. The projected form leaves out the energy of that canting, which can exceed the whole anisotropy, and reverse its sign.", "The finest k-mesh has 2,048 points. The directions' energies are summed on it by tetrahedra, which have no smearing but converge more slowly with the k-mesh. The density, the spin and orbital moments and the elements' shares have a Gaussian smearing of 0.1 eV. The PAW data and the cutoff, of 561 eV, are the defaults of the DFT code."]}, "run_times": {"this_property": ["r²SCAN single point (12 atoms, 256 k-points, spin-polarised): 23 s on 8 vCPUs (Intel Xeon).", "NumPy and SciPy, dipolar sum over the spin density: 4 s on 8 vCPUs (Intel Xeon).", "r²SCAN single point with force-theorem magnetic anisotropy, continued from the converged state (12 atoms, 256 k-points, 2,048-point k-mesh for the non-self-consistent bands, spin-polarised): 2.9 min on 8 vCPUs (Intel Xeon).", "Together these used 27 vCPU-minutes."]}}